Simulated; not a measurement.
{"formula": "CsIn5S8", "space_group": "C2/m", "property": "electronic permittivity and Born charges", "method": {"name": "HSE06 perturbation theory, with the ions held, on the structure from r²SCAN", "program": "dft", "known_error": "In our tests of HSE06 on 19 crystals without moments, the electronic permittivity was typically 2% from the measured one, and at worst 35% too low."}, "notes": ["The indices and the reflectance, at normal incidence, hold well below the gap and above the vibrations, and the polarisability is by Clausius and Mossotti's relation. A single permittivity is a mean over directions, and the single index and the reflectance follow from the mean electronic permittivity. The principal indices are listed lowest first, and the birefringence is their spread.", "Tensors have x along a and y in the plane of a and b, and a Born tensor is that of the atom at its site's listed position, with a row for each direction of the field. An element's sites are numbered in the structure's order.", "The structure's stability wasn't tested in HSE06.", "The remaining notes are on the crystal's structure and ground state.", "The gap in r²SCAN is typically 20 to 30% too narrow, by our tests."], "caution": "Some of these results are doubtful; see the notes after them.", "structure": {"cell": {"a": 19.189, "b": 3.889, "c": 9.392, "beta": 102.54}, "sites": [["Cs", "2a", 0, 0, 0], ["In", "2d", 0, 0.5, 0.5], ["In", "4i", 0.151, 0, 0.4343], ["In", "4i", 0.2097, 0, 0.84], ["S", "4i", 0.0819, 0, 0.6376], ["S", "4i", 0.2642, 0, 0.3472], ["S", "4i", 0.3331, 0, 0.0174], ["S", "4i", 0.4215, 0, 0.6942]], "relaxed_in": "r²SCAN", "starting_structure": "a calculated one from the Materials Project"}, "values": {"electronic_permittivity": 6.05, "refractive_index": 2.46, "principal_refractive_indices": [2.416, 2.453, 2.51], "birefringence": 0.093, "reflectance_below_the_gap": 0.178, "electronic_polarisability_Å3_per_formula_unit": 51.2, "electronic_permittivity_tensor": [[6.01, 0, 0.04], [0, 6.3, 0], [0.04, 0, 5.85]], "born_charges_e": [{"site": "Cs", "mean": 1.55, "tensor": [[1.67, 0, 0.06], [0, 1.19, 0], [0.05, 0, 1.79]]}, {"site": "In1", "mean": 3.62, "tensor": [[4.6, 0, 0.3], [0, 4.08, 0], [0.13, 0, 2.16]]}, {"site": "In2", "mean": 3.17, "tensor": [[3.46, 0, 0], [0, 3.75, 0], [-0.21, 0, 2.29]]}, {"site": "In3", "mean": 3.73, "tensor": [[2.63, 0, 0.3], [0, 4.11, 0], [0.55, 0, 4.46]]}, {"site": "S1", "mean": -2.44, "tensor": [[-3.0, 0, -0.87], [0, -2.32, 0], [-0.63, 0, -1.98]]}, {"site": "S2", "mean": -2.64, "tensor": [[-2.32, 0, 0.55], [0, -3.0, 0], [0.5, 0, -2.59]]}, {"site": "S3", "mean": -2.21, "tensor": [[-1.66, 0, -0.11], [0, -2.48, 0], [-0.3, 0, -2.48]]}, {"site": "S4", "mean": -2.21, "tensor": [[-2.25, 0, -0.04], [0, -2.7, 0], [0, 0, -1.67]]}]}, "ground_state": {"method": "r²SCAN", "program": "dft", "energy_above_hull_meV_per_atom": 1, "magnetic_order": "none"}, "notes_on_the_results": {"notes": ["Those differ slightly, which adds to the error of any difference between the runs, and can by itself fail a check.", "The field's first k-mesh was too coarse, so HSE06's response is from a finer one."]}, "run_times": {"this_property": ["HSE06 single point (14 atoms, 15 k-points): 18 s on 16 vCPUs (Intel Xeon).", "HSE06 DFPT permittivity and Born charges with their ground state (14 atoms, 15 k-points): 7.2 min on 16 vCPUs (AMD EPYC).", "r²SCAN DFPT permittivity and Born charges with their ground state (14 atoms, 15 k-points): 43 s on 16 vCPUs (Intel Xeon).", "r²SCAN DFPT permittivity and Born charges with their ground state (14 atoms, 60 k-points, further k-points of its own for the field's response): 26 s on 16 vCPUs (AMD EPYC).", "HSE06 DFPT permittivity and Born charges with their ground state (14 atoms, 60 k-points, further k-points of its own for the field's response): 7.6 min on 32 vCPUs (AMD EPYC).", "Together these used 6.4 vCPU-hours."]}}